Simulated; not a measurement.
{"formula": "Ba6Te5Se", "space_group": "C2/m", "property": "Seebeck coefficient against doping and temperature", "of": {"carriers": "holes"}, "method": {"name": "Boltzmann equation at a constant relaxation time, on HSE06's bands with spin–orbit coupling, as our own script fitted them to its levels and r²SCAN's", "program": "The DFT code and BoltzTraP2 26.3.1", "known_error": "In our only tests with gaps over 1 eV in r²SCAN, on three oxides and TiCoSb, whose gaps reach 2.2 eV, it fell short of all 14 measured coefficients, typically by a third. Our checks add no k-points between the lines that a note describes, so a value can occasionally be off by several times what they show, above all where many bands cross near an edge, as in a supercell."}, "notes": ["Each mass is that of one parabolic band with as many holes and the same conductivity or Seebeck coefficient.", "The values without an axis are for grains of all orientations side by side. In so low a symmetry the axes are the conductivity's principal ones, which are found anew at each doping and temperature.", "While one sign of carrier conducts, the coefficient depends on how the relaxation time changes with energy, and not on its length. The second set of values has scattering in proportion to the density of states, which in doped crystals missed measurements by more, nearly always falling short, and sometimes had the wrong sign.", "The highest power factor is sought among the dopings of 10¹⁷ to 10²¹ per cm³ that give the coefficient the carriers' own sign, and leave the Fermi level within 0.5 eV of the gap.", "Doping only moves the Fermi level in the static crystal's bands, which is crude at 10²¹ per cm³. Phonon drag and polarons are left out, and whether the crystal can be so doped or so heated isn't calculated.", "The remaining notes are on the crystal's structure and ground state.", "The gap in r²SCAN+rVV10 is typically 20 to 30% too narrow, by our tests.", "With spin–orbit coupling a gap in r²SCAN+rVV10 is usually too narrow, so it needn't be nearer the real one than the gap without."], "structure": {"cell": {"a": 8.513, "b": 14.741, "c": 8.51, "beta": 109.49}, "sites": [["Ba", "4i", 0.2583, 0, 0.745], ["Ba", "8j", 0.2434, 0.3381, 0.7448], ["Te", "2a", 0, 0, 0], ["Te", "4g", 0, 0.3308, 0], ["Te", "4h", 0, 0.1664, 0.5], ["Se", "2d", 0, 0.5, 0.5]], "relaxed_in": "r²SCAN+rVV10", "starting_structure": "a calculated one from the Alexandria database"}, "values": {"net_doping_per_cm3": [1e+18, 1e+19, 1e+20, 1e+21], "seebeck_coefficient_microvolt_per_K": {"300 K": [484, 289, 119, 40], "600 K": [583, 386, 201, 74], "900 K": [646, 448, 257, 101]}, "seebeck_coefficient_with_scattering_by_density_of_states_microvolt_per_K": {"300 K": [430, 237, 74, -4], "600 K": [518, 321, 137, 8], "900 K": [572, 374, 183, 28]}, "seebeck_coefficient_by_axis_microvolt_per_K": {"best conducting": {"300 K": [483, 288, 119, 45], "600 K": [584, 387, 202, 80], "900 K": [650, 452, 261, 107]}, "second": {"300 K": [486, 290, 119, 39], "600 K": [583, 386, 200, 70], "900 K": [645, 447, 256, 101]}, "third": {"300 K": [484, 289, 119, 37], "600 K": [583, 386, 200, 71], "900 K": [644, 446, 255, 96]}}, "conductivity_over_relaxation_time_1e18_per_ohm_m_s": {"300 K": [0.05, 0.5, 4.7, 34], "600 K": [0.045, 0.45, 4.3, 32], "900 K": [0.039, 0.39, 3.7, 28]}, "conductivity_over_relaxation_time_by_axis_1e18_per_ohm_m_s": {"best conducting": {"300 K": [0.05, 0.5, 4.7, 35], "600 K": [0.045, 0.45, 4.3, 33], "900 K": [0.04, 0.4, 3.8, 30]}, "second": {"300 K": [0.05, 0.5, 4.7, 34], "600 K": [0.045, 0.45, 4.3, 31], "900 K": [0.039, 0.39, 3.7, 28]}, "third": {"300 K": [0.05, 0.49, 4.7, 34], "600 K": [0.045, 0.44, 4.2, 31], "900 K": [0.039, 0.38, 3.7, 27]}}, "undoped_seebeck_coefficient_microvolt_per_K": {"900 K": -359}, "undoped_seebeck_coefficient_with_scattering_by_density_of_states_microvolt_per_K": {"900 K": -458}, "undoped_seebeck_coefficient_by_axis_microvolt_per_K": {"best conducting": {"900 K": -389}, "second": {"900 K": -349}, "third": {"900 K": -337}}, "undoped_conductivity_over_relaxation_time_1e18_per_ohm_m_s": {"900 K": 2.4e-05}, "undoped_conductivity_over_relaxation_time_by_axis_1e18_per_ohm_m_s": {"best conducting": {"900 K": 2.5e-05}, "second": {"900 K": 2.5e-05}, "third": {"900 K": 2.4e-05}}, "undoped_carriers_of_each_sign_per_cm3": {"900 K": 230000000000000.0}, "fermi_level_below_the_valence_band_top_eV": {"300 K": [-0.08, -0.01, 0.08, 0.3], "600 K": [-0.22, -0.1, 0.04, 0.28], "900 K": [-0.39, -0.21, -0.01, 0.25]}, "conductivity_mass_in_electron_masses": {"300 K": [0.56, 0.57, 0.6, 0.82], "600 K": [0.63, 0.63, 0.66, 0.89], "900 K": [0.72, 0.73, 0.75, 0.99]}, "seebeck_mass_in_electron_masses": {"300 K": [0.93, 0.93, 0.96, 1.3], "600 K": [1.0, 1.0, 1.0, 1.3], "900 K": [1.1, 1.1, 1.1, 1.2]}, "highest_power_factor_over_relaxation_time_1e10_W_per_m_K2_s": {"300 K": 6.7, "600 K": 20, "900 K": 33}, "doping_at_that_power_factor_per_cm3": {"300 K": 8e+19, "600 K": 4e+20, "900 K": 5e+20}, "seebeck_coefficient_at_that_power_factor_microvolt_per_K": {"300 K": 133, "600 K": 119, "900 K": 147}, "gap_of_these_bands_eV": 2.06}, "ground_state": {"method": "r²SCAN+rVV10", "program": "dft", "energy_above_hull_meV_per_atom": 9, "magnetic_order": "none"}, "notes_on_the_results": {"notes": ["The bands are r²SCAN's, corrected by a fit to HSE06's own levels at 35 k-points. Near the edges the fit misses a point that is left out of it by about 2 meV, on average.", "The bands have a gap of 2.06 eV, against a gap of 1.74 eV in r²SCAN with spin–orbit coupling.", "Within 0.3 eV of their top, the valence bands have maxima at Γ (one valley, shared by 2 bands).", "The sums count the calculated bands' states within 1.2 eV of the band edges, with BoltzTraP2's limit on the Fermi function's argument (fd._FD_XMAX) set to 60. For the second set, our script finds the mean squared velocity at each energy in bins of 0.005 meV, on up to eight randomly shifted k-meshes.", "BoltzTraP2 interpolated the bands from 1,107 k-points that symmetry leaves distinct, and misses further points near the edges by about 1 meV. The crystal's lattice planes lie up to 8.0 Å apart, so each k-point near a band edge was put on a line of 16 across the zone, at right angles to those planes. As a check, the sums were repeated with lines of half as many, and with a Fourier series that is smoother from one line to the next, each time with other random shifts. That changes the given tables of Seebeck coefficients and conductivities by 2% or less, with a coefficient's size taken as at least 86 μV/K and at most 500.", "The undoped values hang on the gap, and the coefficient above all on the assumption that electrons and holes have the same relaxation time. At 900 K they hold only for a perfect crystal, since a real one's defects can outnumber so few carriers. At 300 and 600 K so few carriers cross the gap that they aren't given."]}, "run_times": {"this_property": ["r²SCAN single point (12 atoms, 3×3×3 k-mesh): 16 s on 4 vCPUs (AMD EPYC).", "r²SCAN single point (12 atoms, 100 k-points): 13 s on 16 vCPUs (AMD EPYC).", "r²SCAN single point with band energies, 3 runs (12 atoms, 3×3×3 k-mesh): from 13 s (bands at 34 k-points) to 22 s (bands at 75 k-points) on 16 vCPUs (AMD EPYC), summing to 50 s.", "r²SCAN+SOC single point with band energies, 8 runs (12 atoms, 3×3×3 k-mesh): from 11 s (bands at 5 k-points) to 2.6 min (bands at 97 k-points) on 16 vCPUs, summing to 9.9 min.", "Gaussian-process model of a hybrid's correction to the bands, 3 runs: 2 to 3 s each on 4 vCPUs (AMD EPYC), summing to 7 s.", "HSE06+SOC single point with band energies, 2 runs (12 atoms, 8 k-points, light settings): 3.3 min (bands at 12 k-points) and 5.3 min (bands at 18 k-points) on 32 vCPUs (Intel Xeon).", "r²SCAN+SOC single point with band energies, 8 runs (12 atoms, 3×3×3 k-mesh): from 57 s to 4.0 min (both of those: bands at 88 k-points) on 16 vCPUs (Intel Xeon), summing to 15 min.", "BoltzTraP2, band interpolation and Boltzmann transport, 3 runs (12 atoms, 14 bands): from 20 s to 25 s (both of those: 1,107 irreducible k-points) on 4 vCPUs (AMD EPYC), summing to 68 s.", "BoltzTraP2, band interpolation and search for valleys (12 atoms, 14 bands, 410 irreducible k-points): 6 s on 4 vCPUs (AMD EPYC).", "Together these used 12 vCPU-hours."]}}